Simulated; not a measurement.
{"formula": "FeWO4", "space_group": "P2/c", "property": "refractive index and optical absorption", "method": {"name": "r²SCAN+U by independent particles, moved to HSE06's gap, without excitons, local fields, phonons or spin–orbit coupling", "program": "dft", "known_error": "We have no test on magnets, and in our tests on 54 other crystals with direct gaps over 1.2 eV, it missed the refractive index measured below the gap by 3% on average."}, "notes": ["In a magnet one shift for all transitions is crude, and those within an ion's own shell, which colour many such crystals, are missing. If p, d or f levels of W form a band edge, spin–orbit coupling mixes them, which can brighten a weak or forbidden transition, though not one that parity forbids, and can shrink the spread between polarisations.", "The onsets share the error of HSE06's gap. In our tests on 44 magnetic insulators of 3d metals, HSE06 missed the measured gap, mostly an edge of absorption, by 0.7 eV on average, and was usually too wide.", "The remaining notes are on the crystal's structure and ground state.", "In our tests on oxides, the gap in r²SCAN with a U missed measured ones by 0.5 eV on average, and was about as often too wide as too narrow.", "r²SCAN+U can choose the wrong magnetic order, or give one to a crystal that really has none."], "caution": "The crystal's structure or ground state is in some doubt; see the notes after the results.", "structure": {"cell": {"a": 4.763, "b": 5.686, "c": 4.995, "beta": 90.16}, "sites": [["Fe", "2e", 0, 0.1719, 0.25], ["W", "2f", 0.5, 0.68, 0.25], ["O", "4g", 0.2456, 0.1247, 0.6069], ["O", "4g", 0.2888, 0.3911, 0.0652]], "relaxed_in": "r²SCAN+U (U = 2.5 eV on Fe and 3 eV on W)", "starting_structure": "a measured one from the Crystallography Open Database"}, "values": {"refractive_index_at_long_wavelengths": 2.31, "electronic_permittivity": 5.36, "refractive_index_at_589_nm": 2.46, "refractive_index_at_589_nm_by_polarisation": {"along b": 2.36, "at 26° from c": 2.46, "at 26° from a": 2.56}, "birefringence_at_long_wavelengths": 0.162, "birefringence_at_589_nm": 0.202, "abbe_number": null, "onset_of_direct_absorption_at_1_per_μm_eV": 2.45, "onset_above_band_gap_eV": 0.24, "onset_of_direct_absorption_at_10_per_μm_eV": 3.75, "direct_absorption_at_589_nm_per_μm": 0, "efficiency_of_an_ideal_solar_cell_0.5_μm_thick_by_direct_absorption_percent": 13.0}, "measured": ["Measured: refractive index 2.305 (ferberite, single listed value for biaxial crystal).", "Measured: refractive index 2.4 (ferberite, at 671 nm).", "Measured: refractive index 2.25 (ferberite, at 589 nm, single value listed)."], "ground_state": {"method": "r²SCAN+U", "program": "dft", "energy_above_hull_meV_per_atom": 0, "magnetic_order": "antiferromagnetic"}, "notes_on_the_results": {"notes": ["Every transition is moved up by 0.38 eV, which makes the least direct gap 2.24 eV, as in HSE06. The band gap in HSE06 is 2.21 eV, and without phonons nothing is absorbed between the two.", "The transition across r²SCAN+U's least direct gap is forbidden or nearly so: its Kane energy 2|p|²/m is under 0.01 eV. The first transition at that point whose mean Kane energy is 1 eV or more lies 2.64 eV higher.", "Some polarisation reaches 1 per μm at 2.37 eV, and at 2.49 eV all of them do, a spread of 0.12 eV.", "Up to 9 eV, the mean ε₂, smoothed, has peaks of 0.94 at 2.7 eV and 6.1 at 5.3 eV.", "The mean index rises by 0.1975 from 656 to 486 nm, for an Abbe number of 7.4, which doesn't count, since the crystal absorbs at or near those wavelengths.", "Sunlight (AM1.5G) offers 10.5 mA/cm² above the band gap of 2.21 eV, of which a film 500 nm thick on a mirror, with no reflection at its front, absorbs 7.4. With only the radiative loss of a perfect absorber with that gap, a film's efficiency would be 13.0%.", "The remaining notes are on the crystal's structure and ground state.", "Two compounds that might be among its lowest competing phases, W₈O₂₁ (from the Materials Project, space group Pbam, with 116 atoms in its primitive cell) and W₂₅O₇₃ (from the Materials Project, space group P2/c, with 196 atoms in its primitive cell), went uncalculated, so the energy above the hull may be too low.", "The lowest calculated mixture of competing phases rests on the fitted energy of Fe, with which that metal's compounds are usually off by 0.1 eV for each of its atoms, and seldom by over 0.3. Alloys and other metal-rich compounds of Fe are left out in r²SCAN+U, and one of them might lower the mixture."]}, "run_times": {"this_property": ["HSE06 single point with band energies, 2 runs (24 atoms, 30 k-points, bands at 2 k-points, spin-polarised): 2.8 to 6.7 min each on 16 vCPUs (AMD EPYC).", "PBEsol+U single point, 2 runs (24 atoms, 12 k-points, spin-polarised): 9 to 33 s each on 4 vCPUs (Intel Xeon).", "PBEsol+U single point (24 atoms, 12 k-points, spin-polarised): 20 s on 16 vCPUs (AMD EPYC).", "PBEsol+U search for the lowest filling of the orbitals (24 atoms, 12 k-points, spin-polarised, light settings): 6.9 min on 4 vCPUs (Intel Xeon).", "r²SCAN+U single point with independent-particle optics, 2 runs (24 atoms, 150 k-points, spin-polarised): 1.9 min (1 k-point for the optics, 73 empty bands) and 12 min (103 empty bands) on 16 vCPUs.", "Together these used 7.0 vCPU-hours."]}}